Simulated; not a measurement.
{"formula": "Cu2Al2SeS3", "space_group": "C2", "property": "self-trapping of a carrier as a small polaron", "of": {"carrier": "electron"}, "method": {"name": "r²SCAN supercell at one k-point, searched from several distortions in PBEsol, with the carrier's self-interaction avoided by taking its energy from an orbital of the distorted, neutral cell and its forces from a run with a twentieth of it", "program": "VASP 6.6.1, with our DFT code for the permittivities", "known_error": "In 34 cases in oxides and halides, of which only three were free holes, it agreed with measurement on whether a carrier traps itself."}, "notes": ["A starting distortion around a single atom was calculated for Cu and Al, and for no other element.", "Only a few of the crystal's bonds and sites were distorted, so a trap elsewhere isn't ruled out.", "The remaining notes are on the crystal's structure and ground state.", "r²SCAN puts Cu's and Ag's filled d levels too high, so such a compound's gap is typically 0.6 to 1.1 eV too narrow, and can close."], "structure": {"cell": {"a": 11.871, "b": 5.365, "c": 5.369, "beta": 116.57}, "sites": [["Cu", "4c", 0.1321, 0, 0.8676], ["Al", "4c", 0.1274, 0.5205, 0.3839], ["Se", "2a", 0, 0.2625, 0], ["S", "2b", 0, 0.7578, 0.5], ["S", "4c", 0.2501, 0.2652, 0.7413]], "relaxed_in": "r²SCAN", "starting_structure": "a calculated one from the Open Quantum Materials Database"}, "values": {"trapping_energy_eV": 0.0}, "ground_state": {"method": "r²SCAN", "program": "our DFT code", "energy_above_hull_meV_per_atom": 5, "magnetic_order": "none"}, "notes_on_the_results": {"notes": ["The supercell has 48 atoms, and its images lie 10.0 Å apart. In that cell, at one mean-value k-point, away from Γ, VASP relaxed three starting distortions with PBEsol, in which none bound the electron, and then the likeliest of them with r²SCAN. In r²SCAN, at that k-point, the undistorted cell's lowest empty orbital is 44% on Cu, 29% on S, 20% on Al and 6% on Se, counting only what lies within spheres about the atoms, which would miss much of it if it is s-like.", "No self-trapped electron was found. From the likeliest starting structure it spread too far to count as localised in both functionals, even when the forces that it exerts on the atoms were artificially increased. So the trapping energy is given as 0. A large polaron, wider than the cell, isn't ruled out."]}, "run_times": {"this_property": ["Our DFT code, r²SCAN single point (8 atoms, 60 k-points): 7 s on 4 vCPUs (AMD EPYC).", "Our DFT code, r²SCAN DFPT Γ-point phonons, permittivity and Born charges with their ground state (8 atoms, 96 k-points, further k-points of its own for the field's response): 36 s on 16 vCPUs (AMD EPYC).", "pydefect, finite-size charge corrections: 3 s on 4 vCPUs (AMD EPYC)."]}}